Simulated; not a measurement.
{"step": "H in the O vacancy → the vacancy + H on a nearby anion, in a cell of charge +1", "site": "a vacancy of O", "place": "0.5 Å into the amorphous In₂O₃ from interface 2, amorphous In₂O₃ over amorphous HfO₂", "stack": "amorphous HfO₂ on amorphous In₂O₃", "series": ["the reactions of one O vacancy (at O189, a vacancy of O) in a stack of amorphous HfO₂ on amorphous In₂O₃, by the reagent", "the step H in the O vacancy → the vacancy + H on a nearby anion, in a cell of charge +1, at the O vacancy of amorphous In₂O₃ in a stack of amorphous HfO₂ on amorphous In₂O₃, by its depth at interface 2, amorphous In₂O₃ over amorphous HfO₂"], "model": "The clean cell has 250 atoms and is 11.0 × 11.0 Å in the plane. It repeats 14 Å of amorphous In₂O₃ and 12 Å of amorphous HfO₂, with no vacuum. The periodic stack has 14 Å of amorphous In₂O₃ and 12 Å of amorphous HfO₂, with two abrupt interfaces and no hydrogen. Both glasses were melted and quenched together, with walls to keep their cations from mixing, on the learned potential NEP89, and then annealed on the learned potential PET-MAD, while a restraint kept the layers from polarising along the normal. This one was chosen from 8 that r²SCAN relaxed, by their energies, gaps, built-in fields and odd coordinations. r²SCAN aged it by keeping whichever of 420 local disturbances lowered it without ordering the glass further, and relaxed its atoms and its period at a fixed area. It is one model of many possible local structures.", "method": "Plane-wave PAW DFT in our DFT code, with waves that fade out about a cutoff of 510 eV and end at 561, the one k-point (¼, ¼, ¼) and 0.01 eV of Gaussian smearing. A model of springs sketched routes for this step, with its possible partners and the sides from which they meet. A learned potential followed those, and proposed 4 routes. The meta-GGA r²SCAN took a single point at each one's top, and relaxed the ends of each, with all atoms free in a fixed lattice. It ran a climbing-image nudged elastic band of five inner images on 3 of them, and the one with about the lowest top is given, with a preference for the named bonds and for low ends. The screened hybrid HSE06 then relaxed that route's ends and band again. The values in the double range-separated hybrid HISS are single points on HSE06's structures. A charge's periodic images are removed by this study's own solution of Komsa and Pasquarello's model for layered dielectrics. A band edge is the bulk's in the same functional, lined up by the potential in its layer. Every functional's start, top and end were solved with a search for lower electronic states. This is one step at one site of one model, and another mechanism can be lower. The energies have no vibrations, tunnelling or temperature.", "known_errors": "Against 10 measured activation energies of H₂'s reaction with dangling bonds and of the H's loss, with zero-point terms, HSE06 was 0.35 eV off on average (16% of their size). That missed our marks, but beat predicting no change between like cases. The others' mean misses were: HISS 0.36 eV (17%), r²SCAN 0.39 eV (18%). At the Si and Ge of a channel, its barriers counted from H₂ in the gas were on average 0.33 eV too low (21%), and its energies to free an H atom 0.48 eV too high (18%). Some of the measured barriers count from H₂ dissolved in the oxide, which could move that first error by 0.1 eV (6%) either way. Those are all in Si, SiGe, SiC or SiO₂, and no other material's, passivant's or step's energy was checked. In 162 cases drawn at random, a wider search from another seed found a top over 0.1 eV lower in r²SCAN for 11, by up to 1.05 eV (65% of its barrier). In 124 cases, VASP's r²SCAN barrier on the same structures differed by 0.01 eV on average (0.9%).", "notes": ["In HSE06 the program warned that an end may lie above its minimum, which would make the barrier from it too low.", "In HSE06 an atom over 5 Å away moves by over 0.4 Å between the ends, so the energies may include a change in the stack itself.", "In r²SCAN another route's end, with the products placed otherwise, lies 0.60 eV under this one's, so the barrier from there is that much higher.", "The two paths differ in whether In2–O73, In13–O90, In35–O216, In13–O174, In22–O75 and In35–O101 change, so some of the functionals' spread may come from that."], "conventions": "The reaction energy is the end's less the start's. Each is this route's own local minimum, with the reactants or the products side by side, and their lowest form can lie well under it. Atoms keep their numbers in the clean stack, but for added ones and the site's own H, which follow those, and z runs across the layers. Each near atom is given in one periodic image, so a bond may cross the cell's edge. An IAO charge is an atom's charge in our DFT code's intrinsic atomic orbitals. This thin cell's gap is wider than the bulk's, so it can hold a carrier on atoms that it would leave in a thick layer.", "bonds_in_HSE06": {"broken": ["In2–O73", "In13–O90", "In33–H251", "In35–O216"], "formed": ["In13–O174", "In22–O75", "In35–O101", "Hf138–O216", "O211–H251"]}, "barrier_eV": {"HSE06": 1.01, "HISS": 1.18, "r²SCAN": 1.0}, "reverse_barrier_eV": {"HSE06": 0.73, "HISS": 0.75, "r²SCAN": 0.63}, "reaction_energy_eV": {"HSE06": 0.28, "HISS": 0.43, "r²SCAN": 0.37}, "agreement_of_the_functionals": {"spread_of_the_barrier": "0.18 eV, or 18% of HSE06's barrier", "all_give_the_reaction_energy_one_sign": true}, "paths": {"HSE06": {"distance_along_it_angstrom": [0.0, 0.71, 1.73, 2.52, 3.44, 4.02, 4.67], "uncorrected_energy_eV": [0.0, -0.03, 0.08, 0.19, 1.01, 0.34, 0.28], "lengths_angstrom": {"In2–O73": [2.39, 2.41, 2.54, 2.69, 2.72, 2.72, 2.7], "In13–O90": [2.28, 2.89, 2.87, 2.91, 2.9, 2.9, 2.89], "In13–O174": [2.77, 2.22, 2.22, 2.21, 2.22, 2.22, 2.22], "In22–O75": [2.78, 2.75, 2.71, 2.57, 2.52, 2.48, 2.47], "In33–H251": [1.76, 1.75, 1.73, 1.71, 1.95, 2.43, 2.61], "In35–O101": [2.61, 2.57, 2.28, 2.2, 2.17, 2.15, 2.17], "In35–O216": [2.24, 2.25, 2.6, 2.85, 2.81, 2.8, 2.74], "Hf138–O216": [3.38, 3.31, 2.56, 2.32, 2.28, 2.27, 2.33], "Hf138–H251": [2.45, 2.47, 2.77, 2.83, 2.59, 2.53, 2.54], "O211–H251": [2.88, 2.87, 2.81, 2.48, 1.42, 0.99, 0.98]}}, "r²SCAN": {"distance_along_it_angstrom": [0.0, 0.65, 1.34, 1.96, 2.67, 3.27, 3.8], "uncorrected_energy_eV": [0.0, 0.06, 0.13, 0.33, 1.01, 0.42, 0.37], "lengths_angstrom": {"In33–H251": [1.76, 1.75, 1.73, 1.72, 1.95, 2.44, 2.6], "Hf138–O216": [3.41, 3.0, 2.49, 2.35, 2.31, 2.31, 2.38], "Hf138–H251": [2.4, 2.53, 2.72, 2.72, 2.56, 2.52, 2.55], "O211–H251": [2.83, 2.8, 2.71, 2.27, 1.42, 1.0, 0.98]}}}, "hydrogen's_vibrations_in_r²SCAN": {"moving_atoms_with_all_others_held": ["H251"], "harmonic_modes_per_cm": {"start": [572, 699, 1617], "top": ["1125i", 913, 1054], "end": [763, 877, 3238]}, "zero_point_energy_to_add_eV": {"barrier": {"H": -0.057, "D": -0.04}, "reverse_barrier": {"H": -0.18, "D": -0.128}, "reaction_energy": {"H": 0.123, "D": 0.087}}}, "rates": {"about": "Estimates as (kT/h) exp(−barrier/kT), with any zero-point term above, and with no entropy or tunnelling. They are for atoms that already lie as at that end, so the supply of a reactant isn't in them. A barrier under 0.15 eV has none, nor has a path with no top between its ends, or an end that is held or that lies over a dip. The isotope ratio is from the harmonic partition functions of the modes above. An error of 0.1 eV is a factor of 18 at 125 °C, and of 6 at 400 °C.", "forward at 125 °C": {"log10_per_second": {"HSE06": 0.9, "HISS": -1.3, "r²SCAN": 1.0}, "spread_in_decades": 2.3, "rate_over_that_with_D_for_every_moving_H": 1.9}, "forward at 400 °C": {"log10_per_second": {"HSE06": 6.0, "HISS": 4.7, "r²SCAN": 6.1}, "spread_in_decades": 1.4, "rate_over_that_with_D_for_every_moving_H": 1.6}, "reverse at 125 °C": {"log10_per_second": {"HSE06": 6.0, "HISS": 5.7, "r²SCAN": 7.2}, "spread_in_decades": 1.5, "rate_over_that_with_D_for_every_moving_H": 4.9}, "reverse at 400 °C": {"log10_per_second": {"HSE06": 9.0, "HISS": 8.9, "r²SCAN": 9.8}, "spread_in_decades": 0.9, "rate_over_that_with_D_for_every_moving_H": 2.6}}, "electrons_in_HSE06": {"gap of amorphous In₂O₃, eV": 2.04, "start": {"iao_charges": {"H251": -0.19, "Hf138": 1.59, "In33": 1.04, "In42": 1.21, "O211": -0.78}}, "top": {"iao_charges": {"H251": 0.12, "Hf138": 1.63, "In33": 0.78, "In42": 1.17, "O211": -0.74}, "localised orbitals over the valence edge of amorphous In₂O₃": [{"eV": 1.0, "spin": "both", "filling": 1.0, "largest_shares": {"H251": 0.23, "In33": 0.19, "O211": 0.17, "O92": 0.07}}]}, "end": {"iao_charges": {"H251": 0.36, "Hf138": 1.62, "In33": 0.65, "In42": 1.08, "O211": -0.7}, "localised orbitals over the valence edge of amorphous In₂O₃": [{"eV": 1.56, "spin": "both", "filling": 1.0, "largest_shares": {"In33": 0.33, "H251": 0.1, "O92": 0.08, "O101": 0.06}}]}}, "ends_in_HSE06": {"start": [{"atom": "H251", "bonds_angstrom": {"In33": 1.756, "Hf138": 2.452}, "bond_angles_degrees": [133.1]}, {"atom": "Hf138", "bonds_angstrom": {"O211": 1.998, "O179": 2.012, "O65": 2.039, "O215": 2.06, "O184": 2.166, "H251": 2.452}}, {"atom": "In33", "bonds_angstrom": {"H251": 1.756, "O110": 2.025, "O101": 2.13, "O92": 2.23}, "bond_angles_degrees": [83.7, 86.9, 96.9, 105.2, 117.1, 137.6]}, {"atom": "In42", "bonds_angstrom": {"O234": 2.089, "O248": 2.095, "O94": 2.156, "O92": 2.213, "O81": 2.308}}, {"atom": "O211", "bonds_angstrom": {"Hf138": 1.998, "In35": 2.111, "In9": 2.121}, "bond_angles_degrees": [102.5, 123.3, 133.5]}], "end": [{"atom": "H251", "bonds_angstrom": {"O211": 0.98}}, {"atom": "Hf138", "bonds_angstrom": {"O65": 1.999, "O215": 2.064, "O179": 2.08, "O184": 2.15, "O211": 2.159, "O216": 2.33}}, {"atom": "In33", "bonds_angstrom": {"O110": 2.079, "O92": 2.322, "O101": 2.413}, "bond_angles_degrees": [79.9, 81.7, 108.1]}, {"atom": "In42", "bonds_angstrom": {"O234": 2.096, "O248": 2.103, "O94": 2.217, "O92": 2.302, "O81": 2.398}}, {"atom": "O211", "bonds_angstrom": {"H251": 0.98, "Hf138": 2.159, "In35": 2.202, "In9": 2.274}, "bond_angles_degrees": [96.3, 99.6, 101.6, 102.7, 122.5, 129.6]}]}, "near_atoms_in_HSE06_angstrom": {"start": {"H251": [-0.03, 0.55, -1.02], "O211": [1.18, -1.38, 0.73], "In33": [-0.54, 1.92, -0.04], "O101": [0.02, 1.4, 1.95], "Hf138": [1.98, -0.86, -1.02], "O184": [2.56, 0.85, 0.18], "In35": [2.15, -0.09, 2.08], "In42": [-2.65, -0.52, -0.96], "O179": [0.71, -2.04, -2.04], "O94": [-1.65, -2.35, -0.45], "O92": [-2.52, 1.09, 0.56], "In9": [-0.07, -2.98, 1.35], "In19": [-1.94, 0.3, 2.42], "O213": [-0.82, -1.57, 2.8], "O65": [2.64, 0.59, -2.3], "O81": [-1.77, -0.8, -3.07], "O227": [0.21, 0.47, -3.74], "O234": [-2.99, 1.26, -2.01], "O242": [-0.78, 2.9, -2.71], "O216": [3.91, -1.42, 1.7], "Hf170": [-1.69, 1.3, -3.67], "O53": [1.82, -4.05, 1.27], "O73": [2.1, -1.0, 4.03], "O215": [3.47, -2.25, -1.32], "In14": [3.68, -3.3, 0.76], "O75": [-3.97, 3.99, 1.65], "In2": [3.99, -2.45, 4.14], "In22": [-4.99, -4.62, 2.61], "O90": [-3.27, -4.43, 11.35], "O174": [4.49, 3.27, -12.95], "In13": [-4.77, 4.96, 11.95]}, "top, those over 0.1 Å from the start": {"H251": [0.0, 0.0, 0.0], "O211": [0.78, -1.0, 0.63], "In33": [-0.68, 1.82, -0.15], "O101": [-0.09, 1.48, 2.12], "Hf138": [2.3, -0.91, -0.78], "O184": [2.5, 1.0, 0.26], "In35": [1.7, 0.25, 2.14], "In42": [-2.76, -0.49, -0.7], "O179": [0.87, -2.0, -1.92], "O92": [-2.71, 1.28, 0.71], "In9": [-0.18, -2.88, 1.27], "In19": [-2.08, 0.41, 2.5], "O213": [-0.94, -1.52, 2.78], "O65": [2.7, 0.47, -2.2], "O227": [0.28, 0.48, -3.67], "O234": [-2.97, 1.16, -1.94], "O216": [3.72, -1.31, 0.96], "O53": [1.73, -3.81, 1.07], "O73": [1.96, -0.87, 3.93], "O215": [3.55, -2.43, -1.5], "In14": [3.71, -3.38, 0.63], "O75": [-4.07, 4.09, 1.74], "In2": [4.07, -2.55, 4.22], "In22": [-5.05, -4.72, 2.53], "O90": [-3.13, -4.29, 11.38], "In13": [-5.05, 4.75, 12.32]}, "end, those over 0.1 Å from the start": {"H251": [0.11, -0.66, 0.36], "O211": [0.86, -1.17, 0.72], "In33": [-0.7, 1.76, -0.19], "O101": [-0.07, 1.38, 2.11], "Hf138": [2.34, -0.9, -0.84], "O184": [2.46, 0.96, 0.24], "In35": [1.77, 0.22, 2.16], "In42": [-2.6, -0.46, -0.83], "O179": [0.89, -1.94, -1.9], "O92": [-2.77, 1.24, 0.72], "In9": [-0.23, -3.06, 1.36], "In19": [-2.08, 0.36, 2.48], "O213": [-0.93, -1.59, 2.79], "O65": [2.71, 0.49, -2.23], "O216": [3.72, -1.31, 1.0], "O53": [1.73, -3.88, 1.13], "O73": [1.98, -0.91, 3.94], "O215": [3.6, -2.38, -1.51], "In14": [3.7, -3.39, 0.68], "O75": [-4.11, 4.1, 1.75], "In2": [4.08, -2.58, 4.24], "In22": [-5.03, -4.75, 2.54], "O90": [-3.13, -4.29, 11.38], "In13": [-5.04, 4.76, 12.32]}}, "other_routes_in_r²SCAN": ["Its top lies 0.01 eV over the given one's.", "Its top lies 0.17 eV over the given one's."], "run_times": ["r²SCAN relaxation in our DFT code (250 atoms): 114 s on 16 vCPUs (AMD EPYC).", "r²SCAN single point with a search for lower states in our DFT code, 4 runs (250 atoms): 163 to 356 s each on 32 vCPUs (AMD EPYC, Intel Xeon).", "sketches of the reaction's routes from a model of springs: 6 s on 2 vCPUs (AMD EPYC).", "searches for saddles and their ends with a learned potential, and not DFT (250 atoms): 69 s on one shared H100.", "r²SCAN single point in our DFT code, 4 runs (250 atoms): 62 to 127 s each on 16 vCPUs (AMD EPYC, Intel Xeon).", "r²SCAN relaxation of a reaction's end in our DFT code, 8 runs (250 atoms): 150 to 349 s each on 16 vCPUs (AMD EPYC, Intel Xeon).", "r²SCAN elastic band in our DFT code, 3 runs (250 atoms): 560 to 962 s each on 32 vCPUs (AMD EPYC, Intel Xeon).", "HSE06 relaxation in our DFT code (250 atoms): 29 s on one H200.", "HSE06 single point with a search for lower states in our DFT code, 4 runs (250 atoms): 55 to 59 s each on one H200.", "HSE06 relaxation of a reaction's end in our DFT code, 2 runs (250 atoms): 21 to 25 s each on one H200.", "HSE06 elastic band in our DFT code (250 atoms): 128 s on one H200.", "HISS single point with a search for lower states in our DFT code, 4 runs (250 atoms): 75 to 98 s each on one H200.", "r²SCAN displacements of hydrogen in our DFT code, 3 runs (250 atoms): 225 to 418 s each on 16 vCPUs (AMD EPYC, Intel Xeon)."]}